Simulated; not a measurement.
{"formula": "Pt0.629Po0.371S2", "space_group": "P-3m1", "property": "random alloy", "of": {"alloy": "Pt1-xPoxS2", "x": 0.371}, "method": {"name": "r²SCAN+rVV10 on a special quasirandom cell of 105 atoms, at 0 K and without the entropy of mixing; the gap is HSE06's without spin–orbit coupling, self-consistent on one k-point, plus what a dense mesh adds in the end members, and with degenerate band edges averaged", "program": "The DFT code, and icet 4.0 for the arrangement", "known_error": "In our tests on nine compounds of Pd, Pt or Ir without moments, none an oxide, fluoride or chloride, HSE06 missed the measured gap by 0.3 eV on average, either way."}, "notes": ["The distances are means over each shared site's 6 nearest atoms.", "Nearly all the compounds of Po from which the hull is built are copies of like elements' compounds, so a missing competing phase is likelier than usual.", "Polonium has no stable isotope, so this crystal is radioactive.", "Coordinates of k are in the reciprocal axes of the conventional cell."], "caution": "Some of these results are doubtful; see the notes after them.", "values": {"band_gap_eV": 1.37, "band_gap_with_spin_orbit_eV": null, "gap_type": null, "bowing_at_this_x_eV": null, "end_members_gaps_in_this_structure_eV": {"PtS2": 1.23, "PoS2": 1.08}, "mixing_energy_meV_per_atom": 67.6, "interaction_parameter_eV_per_shared_site": 0.869, "formation_energy_eV_per_atom": -0.238, "density_g_per_cm3": 6.69, "volume_Å3_per_atom": 21.88, "volume_above_vegards_law_percent": 2.8, "mean_nearest_neighbour_distances_Å": {"Pt–S": 2.41, "Po–S": 2.72}}, "structure": {"cell": {"a": 3.665, "c": 5.643}, "sites": [[{"Pt": 0.629, "Po": 0.371}, "1a", 0, 0, 0], ["S", "2d", "1/3", "2/3", 0.2418]], "relaxed_in": "r²SCAN+rVV10", "starting_structure": "one between the relaxed PtS2 and PoS2, both begun in the structure of PtS2, which is a measured one from the Crystallography Open Database"}, "ground_state": {"method": "r²SCAN+rVV10", "program": "dft", "energy_above_hull_meV_per_atom": 68}, "notes_on_the_results": {"notes": ["Those differ slightly, which adds to the error of any difference between the runs, and can by itself fail a check.", "The gap lies 0.2 eV above the line between the end members', and may be too wide by about as much, since so small a cell lacks the larger clusters that would narrow it.", "The valence top has only 1% of its weight near k = (0, 0.17, 0.17) and the conduction bottom has only 19% of its weight near k = (0, 0.28, 0.29), unlike an end member's, so the gap counts as neither direct nor indirect. It may be narrower in a larger cell.", "The gap with spin–orbit coupling has no value, since the coupling may have inverted r²SCAN+rVV10's bands, whose gap is 0.79 eV without it. Taken as it stands, the coupling's change of −0.08 eV would give 1.29 eV.", "The bowing has no value, since a band edge is unlike the end members'. Taken as they stand, the gaps would give 3.08 eV.", "That figure is of the gap from near k = (0, 0.17, 0.17) to near k = (0, 0.28, 0.29), which is 1.31 eV in PtS2 and 3.41 in PoS2.", "The structure is the supercell's average, in PtS2's symmetry, and the atoms lie up to 0.44 Å from its sites. A learned potential took the relaxation's first steps, and DFT finished it.", "The formation energy is relative to simple cubic Po, fcc Pt and orthorhombic S₈."]}, "run_times": {"this_property": ["r²SCAN+rVV10 single point, 3 runs (3 atoms): from 4 s (240 k-points) to 6 s (240 k-points, spin-polarised) on 4 vCPUs (AMD EPYC), summing to 15 s.", "r²SCAN+rVV10 relaxation, 3 runs (3 atoms): from 4 s (240 k-points, 7 steps) to 11 s (864 k-points, 6 steps) on 4 vCPUs (AMD EPYC), summing to 21 s.", "r²SCAN+rVV10 single point with band energies, 3 runs (3 atoms, 450 k-points): from 3 s (bands at 31 k-points) to 6 s (bands at 232 k-points) on 4 vCPUs (AMD EPYC), summing to 14 s.", "r²SCAN+rVV10+SOC single point with band energies (3 atoms, 240 k-points, bands at 12 k-points): 5 s on 4 vCPUs (AMD EPYC).", "The learned potential PET-MAD, first guess at the structure, which DFT may not use (3 atoms): 14 s on 4 vCPUs (AMD EPYC).", "r²SCAN+rVV10 single point, 3 runs (3 atoms): from 8 s (280 k-points) to 12 s (144 k-points, spin-polarised) on 4 vCPUs (AMD EPYC), summing to 29 s.", "r²SCAN+rVV10 relaxation, 4 runs (3 atoms): from 10 s (576 k-points, 2 steps) to 66 s (288 k-points, 17 steps) on 4 vCPUs (AMD EPYC), summing to 2.3 min.", "r²SCAN+rVV10 relaxation (105 atoms, 2×2×2 k-mesh, 9 steps): 35 min on 16 vCPUs (AMD EPYC).", "r²SCAN+rVV10 single point with band energies, 3 runs (3 atoms): from 6 s (384 k-points, bands at 24 k-points) to 8 s (384 k-points, bands at 191 k-points) on 4 vCPUs (AMD EPYC), summing to 20 s.", "r²SCAN+rVV10 single point with band energies (105 atoms, 1 k-point, bands at 16 k-points): 14 min on 16 vCPUs (AMD EPYC).", "The learned potential PET-MAD, relaxations of the shaken end members, with the choice of their supercell (105 atoms): 78 s on 4 vCPUs (AMD EPYC).", "HSE06 single point with band energies, 4 runs (3 atoms, bands at 8 k-points): from 10 s to 19 s (both of those: 35 k-points) on 16 vCPUs (AMD EPYC), summing to 61 s.", "icet and the learned potential PET-MAD, search for a special quasirandom structure, and its relaxation to start DFT from (105 atoms): 1.9 min on 4 vCPUs (AMD EPYC).", "r²SCAN+rVV10 single point (3 atoms, 280 k-points): 8 s on 4 vCPUs (AMD EPYC).", "r²SCAN+rVV10 single point with band energies (3 atoms, 35 k-points, bands at 8 k-points): 5 s on 4 vCPUs (AMD EPYC).", "r²SCAN+rVV10+SOC single point with band energies (3 atoms, 35 k-points, bands at 8 k-points): 8 s on 4 vCPUs (AMD EPYC).", "r²SCAN+rVV10+SOC single point with band energies (3 atoms, 35 k-points, bands at 8 k-points): 18 s on 4 vCPUs (AMD EPYC).", "r²SCAN+rVV10+SOC single point with band energies (105 atoms, 1 k-point, bands at 2 k-points): 77 min on 16 vCPUs (AMD EPYC).", "HSE06 single point with unfolded bands (105 atoms, 1 k-point, bands at 4 k-points): 54 min on 32 vCPUs (AMD EPYC).", "Together these used 63 vCPU-hours.", "Of these, the runs added for a random alloy's supercell (methods run: r²SCAN+rVV10, a learned potential, HSE06, r²SCAN+rVV10+SOC) used 63 vCPU-hours.", "A calculation may also rest on runs that weren't added for it.", "Its runs, timed or not, include those on its pure end members."]}}